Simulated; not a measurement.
{"formula": "V2AlC", "space_group": "P6_3/mmc", "property": "the elastic constants, and the bulk, shear and Young's moduli", "method": {"name": "small strains, starting from the crystal as relaxed in r²SCAN+rVV10", "program": "our DFT code", "run_in": "r²SCAN+rVV10", "as_run": ["Our DFT code strained the relaxed crystal, in r²SCAN+rVV10."], "in_general": "The cell is strained slightly along each independent direction, its atoms are relaxed, and the elastic constants are read from the stresses, in the ground state's own method and magnetic order. The moduli are Hill's means for a dense polycrystal at 0 K. They say how a perfect crystal gives at first, and nothing of when it yields or breaks. Our DFT code, VASP or ABINIT gives the forces and stresses, and our own scripts fit the constants to them. Outside our DFT code they also relax the atoms, and they correct VASP's stress for its cutoff."}, "notes": ["Our DFT code strained the relaxed crystal, in r²SCAN+rVV10."], "values": {"bulk_modulus_in_GPa": 189, "shear_modulus_in_GPa": 140, "Young's_modulus_in_GPa": 338}, "structure": {"cell": {"a": 2.88, "c": 13.097}, "sites": [["V", "4f", "1/3", "2/3", 0.5858], ["Al", "2c", "1/3", "2/3", 0.25], ["C", "2a", 0, 0, 0]], "relaxed_in": "r²SCAN+rVV10", "starting_structure": "a calculated one from the Materials Project"}, "notes_on_the_results": {"notes": ["Elastic constants in GPa (atoms relaxed under strains of about 2%, x along a and y in the plane of a and b): C₁₁ = 359, C₁₂ = 90.8, C₁₃ = 113, C₃₃ = 353, C₄₄ = 161.", "A polycrystal, by Hill's mean: bulk modulus 189 GPa, shear modulus 140 GPa, Young's modulus 338 GPa, Poisson's ratio 0.20."]}, "run_times": {"this_calculation": ["Our DFT code, r²SCAN+rVV10 relaxation in a fixed cell for the elastic constants, 4 runs (8 atoms, 3,174 k-points): from 18 s (3 steps) to 84 s (4 steps) on 16 vCPUs, summing to 3.2 min."]}}